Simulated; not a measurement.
{"formula": "Ca2AuZn2As3", "space_group": "P6_3/mmc", "property": "relaxed structure and formation energy", "method": {"name": "r²SCAN", "program": "dft", "known_error": "On compounds other than oxides and halides in our tests, it missed measured formation enthalpies by 0.06 eV per atom and volumes by 1.6% on average. Its competing phases and elements may have used any of our builds. Put on one zero, their energies agreed within 0.13 meV per atom in nine of ten, but about one magnetic run in fifty ended in another state."}, "notes": ["A learned potential took the relaxation's first steps, and DFT finished it. No distortion of lower symmetry was looked for, except any that an order of spins or orbitals brings, so the crystal may be unstable against one.", "The values with spin–orbit coupling rest on a further run, with no atom moved. All the others leave it out.", "The hull is built from a list of measured and predicted phases of these elements, in the same method. Most of those were relaxed by a learned potential and then loosely by DFT, which in a few left the potential's cell as it was.", "In our tests the cohesive energies of 22 transition metals missed by 0.4 eV per atom on average, and a compound carries its elements' errors in proportion.", "A label such as As1 counts that element's sites, in the structure's order.", "Our list of phases has no other structure of this formula, so none was compared."], "caution": "Some of these results are doubtful; see the notes after them.", "values": {"formation_energy_eV_per_atom": -0.852, "energy_above_hull_meV_per_atom": 23, "cohesive_energy_eV_per_atom": 3.25, "band_gap_eV": 0.0, "states_at_fermi_level_per_eV_per_atom": 0.03, "unenhanced_sommerfeld_coefficient_mJ_per_K2_per_mol_of_atoms": 0.07, "density_g_per_cm3": 6.05, "volume_Å3_per_atom": 21.72, "magnetic_order": "none", "formation_energy_with_spin_orbit_eV_per_atom": -0.858, "band_gap_with_spin_orbit_eV": 0.0, "states_at_fermi_level_with_spin_orbit_per_eV_per_atom": 0.03, "dimensions_of_bonding": 3, "is_polar": false, "nearest_neighbours_Å": {"Au–As": 2.48, "Zn–As": 2.57, "Ca–As": 3.05}, "neighbours": {"Ca": "6 As (3 at 3.05 and 3 at 3.20 Å) and 3 Au at 3.20 Å [CaAs₆ octahedron, angles 84 to 93°]", "Au": "3 As at 2.48 Å and 6 Ca at 3.20 Å [AuAs₃ trigonal plane]", "Zn": "4 As (1 at 2.57 and 3 at 2.58 Å) and 3 Zn at 3.09 Å [ZnAs₄ tetrahedron, angles 106 to 112°]", "As1": "3 Au at 2.48 Å and 6 Ca at 3.20 Å", "As2": "4 Zn (1 at 2.57 and 3 at 2.58 Å) and 3 Ca at 3.05 Å"}, "shortest_distances_of_other_pairs_Å": {"Ca–Zn": 3.52}, "lowest_mixture_of_other_formulas": [{"formula": "CaZn2As2", "space_group": "P-3m1", "share_of_atoms": 0.625, "formation_energy_eV_per_atom": -0.806, "structure_is_from": "the Materials Project"}, {"formula": "CaAuAs", "space_group": "P6_3/mmc", "share_of_atoms": 0.375, "formation_energy_eV_per_atom": -0.992, "structure_is_from": "the Materials Project"}], "energy_above_that_mixture_meV_per_atom": 23}, "structure": {"cell": {"a": 4.289, "c": 21.811}, "sites": [["Ca", "4e", 0, 0, 0.1572], ["Au", "2c", "1/3", "2/3", 0.25], ["Zn", "4f", "1/3", "2/3", 0.5422], ["As", "2d", "1/3", "2/3", 0.75], ["As", "4f", "1/3", "2/3", 0.0754]], "relaxed_in": "r²SCAN", "before_relaxation": {"source": "a calculated one, made by putting other elements into a structure from the Materials Project or the Crystallography Open Database and relaxing it with the learned potential PET-OMat", "space_group": "P6_3/mmc", "cell": {"a": 4.341, "c": 21.905}, "sites": [["Ca", "4e", 0, 0, 0.157], ["Au", "2c", "1/3", "2/3", 0.25], ["Zn", "4f", "1/3", "2/3", 0.5427], ["As", "2d", "1/3", "2/3", 0.75], ["As", "4f", "1/3", "2/3", 0.0757]]}}, "notes_on_the_results": {"notes": ["The states at the Fermi level are averaged over about 0.1 eV. Its bands overlap so little that this average may be what gives it most of them, so they and the Sommerfeld coefficient are only rough.", "Through its 6 As, Ca shares a face with 1 Ca, edges with 6 Ca, 3 Au and 3 Zn, and corners with 6 Ca (Ca–As–Ca 134°), 3 Au and 6 Zn. Through its 3 As, Au shares edges with 6 Ca, and corners with 6 Ca and 6 Au (Au–As–Au 120°). Through its 4 As, Zn shares edges with 3 Ca and 3 Zn, and corners with 6 Ca and 6 Zn (Zn–As–Zn 112°).", "The formation energy is relative to fcc Ca, fcc Au, hcp Zn and black As (not its usual form).", "No lower state came from starting with parallel spins.", "It has no gap, as the valence and conduction bands overlap, by at least 0.05 eV.", "With spin–orbit coupling any gap is at most 0.04 eV.", "Its bands, in r²SCAN, touch or overlap only slightly, and that functional can close a real gap."]}, "run_times": {"relaxation_and_ground_state": ["The learned potential PET-MAD, first guess at the structure, which DFT may not use (16 atoms): 10 s on 4 vCPUs (AMD EPYC).", "r²SCAN single point, 4 runs (16 atoms): from 14 s (128 k-points, light settings) to 27 s (128 k-points, spin-polarised, light settings) on 4 vCPUs (AMD EPYC), summing to 83 s.", "r²SCAN single point (16 atoms, 432 k-points): 8 s on 16 vCPUs (AMD EPYC).", "r²SCAN relaxation (16 atoms, 162 k-points, 4 steps): 12 s on 16 vCPUs (AMD EPYC).", "r²SCAN single point with band energies, 2 runs (16 atoms, 162 k-points): 15 s (bands at 74 k-points) and 31 s (bands at 198 k-points) on 16 vCPUs (AMD EPYC).", "r²SCAN single point with band energies, 2 runs (16 atoms, 162 k-points): 25 s (bands at 10 k-points) and 27 s (bands at 13 k-points) on 4 vCPUs (AMD EPYC).", "r²SCAN single point with density of states (16 atoms, 98 k-points, 784-point k-mesh for the density of states): 13 s on 16 vCPUs (AMD EPYC).", "r²SCAN+SOC single point with density of states (16 atoms, 98 k-points, 784-point k-mesh for the density of states): 3.4 min on 16 vCPUs (AMD EPYC).", "r²SCAN+SOC single point with band energies (16 atoms, 98 k-points, bands at 8 k-points): 20 s on 16 vCPUs (AMD EPYC).", "Together these used 91 vCPU-minutes."]}}